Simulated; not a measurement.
{"formula": "CuAmOTe", "space_group": "P4/nmm", "property": "optical response and colour of a metal", "method": {"name": "r²SCAN", "program": "dft", "known_error": "In our tests on 21 metals, its reflectance near 633 nm missed the measured one by 4 percentage points in the median, but by 19 to 28 in copper, TiN and AuAl₂, and in an earlier test by 38 in VN."}, "notes": ["The spectrum is that of independent particles, without local fields or spin–orbit coupling. The free electrons' damping isn't calculated, but taken as 0.1 eV. The transitions between bands are smeared by 0.1 eV, and their lifetimes, which would smooth peaks and dips, are left out.", "A reflectance is a flat surface's at normal incidence, and the colour is that of its mirror reflection in daylight. They and ε are means over polarisations. The film is free-standing and has that mean ε, and the sunlight is AM1.5G. The sphere is far smaller than the wavelength, and a value for a range is a mean over photon energy. The dip is the lowest clear local minimum from 390 to 750 nm, and its place is only rough.", "r²SCAN puts the filled d bands of Cu too high, so any transitions from them begin too low, in a true metal by some tenths of an eV. These are the figures of the magnetic order that is given, and can change much with that order. The plasma energy and colour can be far off if the moments are false. Correlation, which makes the electrons of a narrow f band heavier, is left out, so the real plasma energies are probably lower. r²SCAN misplaces the f levels of Am, so the transitions from or to them are unreliable.", "The lowest plasmon is taken as the first energy at which ε₁ rises through zero with an ε₂ under 2, or under 5 if that zero is sharp. The strongest peak of energy loss can lie far higher. Over 8 eV ε₁ often grazes zero, so the plasmon can be many eV wide, and another zero could have counted. Its energy hasn't been tested against measurement.", "The remaining notes are on the crystal's structure and ground state.", "Nearly all the compounds of Am from which the hull is built are copies of like elements' compounds, so a missing competing phase is likelier than usual.", "A partly filled 5f shell has several states in r²SCAN, and a calculation can end in one that is up to 0.1 eV per atom above the lowest, with another gap and another ranking of the magnetic orders. In our tests, r²SCAN's volumes for metals with moments on americium ran from 4 to 15% too large. In our tests against measurement, r²SCAN bound trivalent americium too weakly, by about 0.8 eV for each Am atom, and tetravalent by 0.4. So it can make americium divalent where it really isn't.", "The ground state's moments on americium are the spins alone, without the orbital moments that spin–orbit coupling brings. In trivalent americium, the usual kind, the orbital moment cancels the spin, so americium may really have no moment.", "DFT can miss strong correlation in the 5f bands of americium, so the real states at the Fermi level may be quite different.", "r²SCAN can give a metal moments that are too large, or that the real one lacks, and can choose the wrong order."], "caution": "The crystal's structure or ground state is in some doubt; see the notes after the results.", "values": {"unscreened_plasma_energy_of_free_electrons_eV": 1.5, "least_unscreened_plasma_energy_over_polarisations_eV": 0.57, "polarisation_of_plasmon_and_onset": "across c", "lowest_plasmon_eV": 14.58, "interband_onset_eV": null, "reflectance_percent": {"450 nm": 32, "550 nm": 25, "633 nm": 20, "650 nm": 19}, "permittivity_at_633_nm": {"ε1": 6.9, "ε2": 0.46}, "dip_in_reflectance": {"wavelength_nm": 740, "reflectance_percent": 15}, "interband_ε2": {"0.5 eV": 23, "0.75 eV": 13, "1 eV": 4.3, "1.25 eV": 3.0, "1.5 eV": 2.4, "2 eV": 0.42, "3 eV": 5.9, "5 eV": 5.9}, "colour_CIELAB": {"L*": 57, "a*": -3, "b*": -11, "C*": 11}, "sunlight_absorbed_by_an_opaque_piece_percent": 72, "daylight_through_a_10_nm_film_percent": 78, "width_of_hyperbolic_range_eV": 0.1, "absorption_of_a_small_sphere_in_water_um2_per_um3": {"400 to 700 nm": 3.0, "700 to 1350 nm": 9.3}, "mean_interband_ε2_from_800_to_2500_nm": 7.6}, "structure": {"origin_choice": 2, "cell": {"a": 4.049, "c": 9.613}, "sites": [["Cu", "2a", 0.75, 0.25, 0], ["Am", "2c", 0.25, 0.25, 0.3786], ["O", "2b", 0.75, 0.25, 0.5], ["Te", "2c", 0.25, 0.25, 0.825]], "relaxed_in": "r²SCAN", "starting_structure": "a guess, made by putting other elements into another crystal's structure, with its cell estimated from like compounds, by learned potentials and a fit to DFT's volumes"}, "ground_state": {"method": "r²SCAN", "program": "dft", "energy_above_hull_meV_per_atom": 10, "magnetic_order": "ferromagnetic"}, "notes_on_the_results": {"notes": ["The free electrons' plasma energy is 1.50 eV (1.8 across c and 0.6 along c). The plasmon is given for light polarised across c, where the crystal conducts best. That polarisation's ε₁ first rises through zero at 1.18 eV, but with an ε₂ of 3.4 that is too damped to count as a plasmon. With such a loss a zero counts only if its width is under a fifth of its energy, and this one's width is 0.52 eV. The lowest zero that is sharp, or has little loss, is the plasmon at 14.58 eV.", "Up to 8 eV, the mean ε₂ of the transitions between bands has local peaks of 12 at 4.0 eV and 9.7 at 6.3 eV. For light polarised across c, the ε₂ of the transitions between bands is already over 1 at 0.3 eV, the lowest energy that is looked at, so no onset is given. But it falls under 1 higher up. Counting only energies below 5 eV, it stays there longest from 1.72 eV, and that stretch ends at 2.37 eV. A clear window, in which it stays under 1 just above the plasmon, is looked for only where the plasmon lies under 5 eV.", "At 633 nm, depending on the polarisation, it reflects 18% across c and 23% along c, a contrast of 5 points.", "Between 0.5 and 5 eV, a small sphere of it in water absorbs with its most prominent peak at 1.01 eV, where its cross-section for each volume is 17 μm² per μm³ and ε is −2.7 + 4.4i for the polarisation that absorbs most. By 5 eV that cross-section has risen further, to 48. The sphere's plasmon needs ε₁ near −3.5 and a small ε₂.", "From 0.83 eV to 0.93 eV the crystal is hyperbolic: ε₁ is negative for one polarisation and positive for another, and in both larger in size than ε₂. The loss matters least at 0.88 eV, where ε is −8.1 + 7.0i across c and 5.9 + 4.7i along c. Its lower end is set by the negative ε₁, and just beyond it ε is −11 + 11i across c. Its upper end is set by the negative ε₁, and just beyond it ε is −5.2 + 5.2i across c.", "The remaining notes are on the crystal's structure and ground state.", "Spin–orbit coupling takes the ground state's density of states at the Fermi level from 0.53 to 0.72 per eV per atom. So large a change may come from a sharp peak, and is then unreliable."]}, "run_times": {"this_property": ["r²SCAN single point with independent-particle optics (8 atoms, 576 k-points, 70 empty bands, k·p interpolation between the k-points, spin-polarised): 42 min on 4 vCPUs (Intel Xeon)."]}}